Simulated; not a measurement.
{"material": "amorphous Al₀.₅Ga₀.₅O₁.₂₉N₀.₁₄ on Si", "family": "amorphous insulators on silicon, germanium and other cubic channels", "design": {"channel": "Si", "host": "Ga", "guest": "Al", "share": 0.5, "nitrogen": 0.1}, "what": "one periodic stack of amorphous Al₀.₅Ga₀.₅O₁.₂₉N₀.₁₄ and Si(001), with two interfaces", "formula": "Al29Ga29N10O88Si88", "method": "A stack is periodic, with two abrupt interfaces on Si(001), and has no native oxide, interlayer, hydrogen or fixed charge. The insulator has just enough extra anions to take the electrons of the faces' cut bonds. The insulator was melted and quenched between the faces by the learned potential PET-MAD, with every mass set to 25 u, under restraints that keep the channel whole, its back bonds free of anions, the anions apart and the film unpolarised. Then r²SCAN relaxed it for up to about eight steps at one k-point, with the channel's inner planes held, and lined up the two sides by the potentials at their atoms. The insulator's edges are medians over 6 cells of the glass alone, which PET-MAD quenched and r²SCAN relaxed. They are from PBE0 with 1/ε∞ of exact exchange, in one snapshot of PET-MAD's zero-point and 300 K vibrations. The channel's edges are HSE06's at r²SCAN's lattice, with the valence edge raised as spin–orbit coupling raises r²SCAN's. The code is our DFT code, but for the channel's lattice and spin–orbit shift and the glass's ε∞, which are VASP's.", "check_against_measurements": {"summary": "This method failed its check, against internal photoemission from one group on 12 channels and photoemission from seven groups on silicon. Between channels, a change in the insulator's conduction edge over the channel's valence edge was 0.68 eV off (root mean square), where 0.5 was allowed and predicting no change gives 0.70. A change of insulator was 0.69 eV off for electrons, against 0.64, and 0.87 for holes, against 0.92. Without silica, both were about twice as far off as predicting no change. Against internal photoemission, the conduction edges of insulators other than silica lay 0.5 eV too low on silicon, on average, and 0.5 eV too high on germanium. Barriers for holes were 0.7 eV too high on average, and Al₂O₃'s and HfO₂'s on silicon 0.9 to 2.3 eV too high. Nine of the alloy channels weren't compared, SiGe among them. The channel's gap, which the barrier for electrons subtracts, is unchecked, as are the density, the permittivity and the bonds.", "properties": {}}, "caveats": ["The potential feels no long-range field, and it sets where the ions near the interface end up, and so the interface's dipole. Melting eight pairs again in r²SCAN moved their mean barriers by up to 0.7 eV, and the standard errors leave that out.", "A stack has a gap if r²SCAN gives it over 0.3 eV at its one k-point. The others are averaged in, and the mean is unsound if they are the majority.", "By our own rule, a cell is partly crystallised if its cations' strongest Bragg peak is over half a perfect crystal's. Glassy ones have 0.15 to 0.4 of it, and some lie between.", "The hybrid's gaps of these glasses can miss those of real films by about 2 eV either way. Silica's is 9.9 eV against a measured 8.9 (Afanas'ev and Stesmans, 2000)."], "against_photoemission": "This very pair wasn't compared. In the check's Al₂O₃ on Si, the insulator's conduction edge over the channel's valence edge is 1.37 eV below the median of 4 series of measurements (whose values span 0.6 eV), and the barrier for holes is 1.87 eV above the median of 6 series of measurements (whose values span 1.0 eV). In the check's Al₂Hf₂O₇ on Si, the insulator's conduction edge over the channel's valence edge is 0.76 eV below one group's measured value, and the barrier for holes is 1.77 eV above one group's measured value. In the check's AlLaO₃ on Si, the insulator's conduction edge over the channel's valence edge is within 0.1 eV of one group's measured value, and the barrier for holes is 0.36 eV above what follows from that group's gap of the insulator. Nitrogen moves the valence edge, and this design may miss by another amount.", "this_stack": {"electron_barrier_ev": null, "hole_barrier_ev": null, "r2scan_gap_at_one_k_point_ev": 0.038}, "mean_of_all_stacks": {"electron_barrier_ev": null, "hole_barrier_ev": null, "percent_with_a_gap": 30.0}, "partly_crystallised": false, "strongest_bragg_peak_of_the_cations": 0.181, "mean_atom_of_the_channel_faces": {"bonds_to_insulator_anions": 2.0, "bonds_to_insulator_cations": 0.062, "bonds_along_the_face": 0.0, "share_with_under_four_bonds": 0.0}, "largest_force_left_ev_angstrom": 0.143, "quench_ps": 14.4, "structure_from_learned_potential": {"lattice_angstrom": [[10.88, 0.0, 0.0], [0.0, 10.88, 0.0], [0.0, 0.0, 31.739]], "sites_fractional": [["Si", 0.0153, 0.0215, 0.4298], ["Si", 0.236, 0.2156, 0.4331], ["Si", 0.0243, 0.5264, 0.4331], ["Si", 0.2218, 0.7266, 0.4281], ["Si", 0.5293, 0.0304, 0.4341], ["Si", 0.7234, 0.2507, 0.4301], ["Si", 0.5009, 0.5248, 0.4272], ["Si", 0.7265, 0.715, 0.4242], ["Si", 0.1277, 0.3712, 0.3917], ["Si", 0.3755, 0.1159, 0.3877], ["Si", 0.1152, 0.8719, 0.3861], ["Si", 0.3653, 0.6292, 0.383], ["Si", 0.6095, 0.3768, 0.3854], ["Si", 0.8727, 0.1361, 0.3889], ["Si", 0.6256, 0.8784, 0.3889], ["Si", 0.8783, 0.6159, 0.3851], ["Si", 0.0009, 0.2542, 0.3449], ["Si", 0.2485, 0.9935, 0.344], ["Si", 0.9952, 0.7485, 0.3423], ["Si", 0.2464, 0.494, 0.3437], ["Si", 0.4928, 0.246, 0.3431], ["Si", 0.753, 0.0022, 0.345], ["Si", 0.4992, 0.7547, 0.3436], ["Si", 0.7467, 0.494, 0.3432], ["Si", 0.125, 0.125, 0.2999], ["Si", 0.375, 0.375, 0.2999], ["Si", 0.125, 0.625, 0.2999], ["Si", 0.375, 0.875, 0.2999], ["Si", 0.625, 0.125, 0.2999], ["Si", 0.875, 0.375, 0.2999], ["Si", 0.625, 0.625, 0.2999], ["Si", 0.875, 0.875, 0.2999], ["Si", 0.0, 0.0, 0.2571], ["Si", 0.25, 0.25, 0.2571], ["Si", 0.0, 0.5, 0.2571], ["Si", 0.25, 0.75, 0.2571], ["Si", 0.5, 0.0, 0.2571], ["Si", 0.75, 0.25, 0.2571], ["Si", 0.5, 0.5, 0.2571], ["Si", 0.75, 0.75, 0.2571], ["Si", 0.125, 0.375, 0.2142], ["Si", 0.375, 0.125, 0.2142], ["Si", 0.125, 0.875, 0.2142], ["Si", 0.375, 0.625, 0.2142], ["Si", 0.625, 0.375, 0.2142], ["Si", 0.875, 0.125, 0.2142], ["Si", 0.625, 0.875, 0.2142], ["Si", 0.875, 0.625, 0.2142], ["Si", 0.0, 0.25, 0.1714], ["Si", 0.25, 0.0, 0.1714], ["Si", 0.0, 0.75, 0.1714], ["Si", 0.25, 0.5, 0.1714], ["Si", 0.5, 0.25, 0.1714], ["Si", 0.75, 0.0, 0.1714], ["Si", 0.5, 0.75, 0.1714], ["Si", 0.75, 0.5, 0.1714], ["Si", 0.125, 0.125, 0.1285], ["Si", 0.375, 0.375, 0.1285], ["Si", 0.125, 0.625, 0.1285], ["Si", 0.375, 0.875, 0.1285], ["Si", 0.625, 0.125, 0.1285], ["Si", 0.875, 0.375, 0.1285], ["Si", 0.625, 0.625, 0.1285], ["Si", 0.875, 0.875, 0.1285], ["Si", 0.0013, 0.0005, 0.0845], ["Si", 0.2439, 0.2579, 0.0876], ["Si", 0.9996, 0.4986, 0.0829], ["Si", 0.2501, 0.7483, 0.0855], ["Si", 0.4997, 0.0023, 0.0873], ["Si", 0.7539, 0.2537, 0.0825], ["Si", 0.5048, 0.5039, 0.0829], ["Si", 0.7443, 0.7502, 0.0846], ["Si", 0.1354, 0.38, 0.0386], ["Si", 0.3723, 0.1328, 0.0495], ["Si", 0.1222, 0.8663, 0.0424], ["Si", 0.3818, 0.6397, 0.04], ["Si", 0.6291, 0.3782, 0.0377], ["Si", 0.8941, 0.1388, 0.0391], ["Si", 0.6175, 0.881, 0.042], ["Si", 0.8668, 0.6222, 0.0417], ["Si", 0.0641, 0.224, 0.9904], ["Si", 0.2506, 0.007, 0.0077], ["Si", 0.9737, 0.7595, 0.9985], ["Si", 0.288, 0.4889, 0.9985], ["Si", 0.4746, 0.2631, 0.0021], ["Si", 0.7721, 0.9909, 0.0074], ["Si", 0.4542, 0.81, 0.9953], ["Si", 0.7456, 0.5116, 0.9909], ["Ga", 0.7637, 0.3735, 0.6614], ["Ga", 0.7161, 0.5677, 0.5896], ["O", 0.5056, 0.1782, 0.9622], ["O", 0.1581, 0.1058, 0.9836], ["O", 0.5729, 0.5035, 0.7382], ["O", 0.1676, 0.2296, 0.8519], ["Ga", 0.7341, 0.7957, 0.7761], ["N", 0.3995, 0.0942, 0.7129], ["O", 0.0863, 0.2696, 0.7554], ["Al", 0.3525, 0.9823, 0.6699], ["O", 0.124, 0.1182, 0.4452], ["O", 0.1024, 0.5102, 0.8892], ["O", 0.2197, 0.5928, 0.676], ["O", 0.8474, 0.5726, 0.8827], ["O", 0.9184, 0.321, 0.8699], ["Ga", 0.4144, 0.5715, 0.5215], ["Al", 0.7966, 0.4022, 0.9023], ["Ga", 0.4575, 0.9995, 0.7621], ["O", 0.8497, 0.0966, 0.7467], ["O", 0.2801, 0.9052, 0.5418], ["Ga", 0.6558, 0.0065, 0.5552], ["Ga", 0.1689, 0.8985, 0.7682], ["O", 0.7176, 0.1477, 0.8417], ["Ga", 0.8399, 0.9302, 0.9349], ["N", 0.8801, 0.883, 0.9883], ["O", 0.7521, 0.2398, 0.9138], ["O", 0.3983, 0.5979, 0.7917], ["O", 0.8213, 0.3533, 0.7587], ["Ga", 0.999, 0.187, 0.6516], ["Ga", 0.9767, 0.6943, 0.5838], ["Ga", 0.3538, 0.0359, 0.5707], ["O", 0.7846, 0.74, 0.4712], ["O", 0.6143, 0.7025, 0.5824], ["Al", 0.2556, 0.5574, 0.9008], ["Ga", 0.7452, 0.5085, 0.7527], ["O", 0.3108, 0.3617, 0.6296], ["Al", 0.9466, 0.9207, 0.8465], ["Al", 0.8285, 0.44, 0.5042], ["O", 0.0537, 0.2806, 0.9436], ["O", 0.3056, 0.1955, 0.5649], ["O", 0.6786, 0.1655, 0.5491], ["O", 0.4935, 0.7803, 0.9446], ["O", 0.4216, 0.688, 0.7082], ["O", 0.4328, 0.4905, 0.4714], ["O", 0.2741, 0.698, 0.8704], ["O", 0.6548, 0.7255, 0.6757], ["Al", 0.0954, 0.6333, 0.7133], ["N", 0.28, 0.9584, 0.8804], ["O", 0.561, 0.9861, 0.8934], ["O", 0.9681, 0.771, 0.5342], ["Ga", 0.3183, 0.3187, 0.525], ["O", 0.0368, 0.5465, 0.5634], ["O", 0.6183, 0.6168, 0.4377], ["O", 0.9882, 0.7246, 0.6833], ["O", 0.0589, 0.9364, 0.7283], ["Ga", 0.787, 0.0346, 0.638], ["Ga", 0.6123, 0.1446, 0.9205], ["O", 0.658, 0.2835, 0.6969], ["O", 0.9185, 0.3122, 0.683], ["Ga", 0.0769, 0.3346, 0.8903], ["O", 0.764, 0.3381, 0.4689], ["Al", 0.1768, 0.8321, 0.866], ["Ga", 0.0715, 0.8716, 0.6624], ["O", 0.6559, 0.6058, 0.9649], ["O", 0.3371, 0.3772, 0.7311], ["N", 0.7515, 0.6316, 0.7918], ["Al", 0.9086, 0.9743, 0.7167], ["Al", 0.6568, 0.8748, 0.8657], ["N", 0.9508, 0.0098, 0.66], ["O", 0.8252, 0.194, 0.6217], ["Al", 0.7808, 0.0654, 0.7987], ["O", 0.015, 0.5147, 0.7332], ["Al", 0.5648, 0.1924, 0.8223], ["Ga", 0.3209, 0.4521, 0.6771], ["O", 0.6607, 0.4526, 0.8695], ["O", 0.7313, 0.8863, 0.5245], ["O", 0.243, 0.8609, 0.6776], ["Ga", 0.4917, 0.3769, 0.6113], ["Al", 0.12, 0.5603, 0.5119], ["Al", 0.4471, 0.4482, 0.7678], ["O", 0.7206, 0.0353, 0.9597], ["Ga", 0.5433, 0.1619, 0.6797], ["O", 0.638, 0.1455, 0.772], ["O", 0.5832, 0.8798, 0.7514], ["N", 0.1348, 0.6208, 0.4552], ["Al", 0.6303, 0.8829, 0.6971], ["Al", 0.7589, 0.2711, 0.5779], ["Ga", 0.2461, 0.7672, 0.5743], ["Al", 0.7203, 0.5967, 0.8475], ["O", 0.1075, 0.7821, 0.6095], ["O", 0.9389, 0.0967, 0.8228], ["Al", 0.5416, 0.8314, 0.6093], ["Ga", 0.043, 0.3725, 0.5647], ["O", 0.6758, 0.0416, 0.6851], ["Ga", 0.6654, 0.7228, 0.5213], ["Al", 0.849, 0.1704, 0.8743], ["O", 0.096, 0.8962, 0.8207], ["Al", 0.6266, 0.7085, 0.9255], ["O", 0.3778, 0.7473, 0.6127], ["O", 0.2591, 0.5547, 0.9541], ["O", 0.4445, 0.0848, 0.8128], ["O", 0.7719, 0.5323, 0.6928], ["O", 0.947, 0.9597, 0.4696], ["Al", 0.5584, 0.5989, 0.6928], ["Ga", 0.0768, 0.1788, 0.8041], ["Al", 0.2413, 0.2167, 0.621], ["N", 0.6828, 0.4061, 0.6082], ["Ga", 0.3963, 0.859, 0.4994], ["O", 0.4339, 0.4265, 0.5541], ["Ga", 0.4058, 0.9374, 0.9201], ["O", 0.2993, 0.8176, 0.4572], ["Ga", 0.2915, 0.0832, 0.8408], ["O", 0.8007, 0.8456, 0.7197], ["O", 0.2136, 0.0871, 0.7831], ["O", 0.493, 0.8982, 0.6614], ["Al", 0.5111, 0.3897, 0.8647], ["O", 0.8786, 0.3472, 0.5486], ["O", 0.5148, 0.2344, 0.8765], ["O", 0.9058, 0.018, 0.8919], ["O", 0.7448, 0.8133, 0.9087], ["O", 0.4905, 0.985, 0.4812], ["N", 0.5876, 0.7083, 0.865], ["O", 0.0043, 0.6837, 0.9554], ["O", 0.4957, 0.7206, 0.5115], ["O", 0.2575, 0.6384, 0.5355], ["Ga", 0.2462, 0.2044, 0.729], ["Al", 0.8768, 0.8507, 0.4998], ["Ga", 0.4316, 0.6502, 0.8481], ["O", 0.1664, 0.3987, 0.5243], ["O", 0.4985, 0.9472, 0.5695], ["O", 0.9668, 0.492, 0.4811], ["O", 0.4778, 0.5063, 0.6561], ["N", 0.3542, 0.925, 0.9774], ["Al", 0.742, 0.2195, 0.7382], ["O", 0.3949, 0.4972, 0.8768], ["O", 0.697, 0.9268, 0.6083], ["O", 0.3192, 0.2482, 0.4736], ["Al", 0.9842, 0.6366, 0.9032], ["O", 0.5022, 0.3531, 0.8084], ["O", 0.5066, 0.2119, 0.6273], ["Al", 0.3209, 0.7209, 0.6641], ["O", 0.6312, 0.1378, 0.444], ["O", 0.0825, 0.2525, 0.6035], ["Al", 0.8247, 0.6849, 0.6746], ["O", 0.8455, 0.6515, 0.6188], ["O", 0.168, 0.2014, 0.6759], ["O", 0.0185, 0.7857, 0.8795], ["O", 0.1822, 0.7166, 0.7511], ["Al", 0.9732, 0.366, 0.7332], ["O", 0.3813, 0.3746, 0.9871], ["O", 0.7401, 0.5614, 0.5303], ["O", 0.8244, 0.4415, 0.9553], ["N", 0.7779, 0.904, 0.8214], ["O", 0.3415, 0.8704, 0.7739], ["Al", 0.3438, 0.715, 0.7567], ["O", 0.2899, 0.0523, 0.6251]]}, "structure_after_r2scan": {"lattice_angstrom": [[10.88, 0.0, 0.0], [0.0, 10.88, 0.0], [0.0, 0.0, 31.739]], "sites_fractional": [["Si", 0.0155, 0.0218, 0.4296], ["Si", 0.2362, 0.2142, 0.4322], ["Si", 0.0255, 0.5238, 0.4323], ["Si", 0.2215, 0.7264, 0.4278], ["Si", 0.5302, 0.0289, 0.4336], ["Si", 0.7236, 0.2488, 0.4297], ["Si", 0.5027, 0.5231, 0.4271], ["Si", 0.728, 0.7127, 0.424], ["Si", 0.1287, 0.3702, 0.3915], ["Si", 0.376, 0.1146, 0.3876], ["Si", 0.1148, 0.8718, 0.3862], ["Si", 0.3668, 0.6296, 0.3837], ["Si", 0.6101, 0.3756, 0.3854], ["Si", 0.8733, 0.1357, 0.3887], ["Si", 0.6272, 0.8772, 0.3892], ["Si", 0.8787, 0.6144, 0.3849], ["Si", 0.0013, 0.2537, 0.3446], ["Si", 0.2484, 0.993, 0.3439], ["Si", 0.9955, 0.7484, 0.3422], ["Si", 0.2474, 0.4948, 0.3438], ["Si", 0.4929, 0.2453, 0.3429], ["Si", 0.7533, 0.0021, 0.3449], ["Si", 0.5, 0.7544, 0.3437], ["Si", 0.7464, 0.4936, 0.343], ["Si", 0.125, 0.125, 0.2999], ["Si", 0.375, 0.375, 0.2999], ["Si", 0.125, 0.625, 0.2999], ["Si", 0.375, 0.875, 0.2999], ["Si", 0.625, 0.125, 0.2999], ["Si", 0.875, 0.375, 0.2999], ["Si", 0.625, 0.625, 0.2999], ["Si", 0.875, 0.875, 0.2999], ["Si", 0.0, 0.0, 0.2571], ["Si", 0.25, 0.25, 0.2571], ["Si", 0.0, 0.5, 0.2571], ["Si", 0.25, 0.75, 0.2571], ["Si", 0.5, 0.0, 0.2571], ["Si", 0.75, 0.25, 0.2571], ["Si", 0.5, 0.5, 0.2571], ["Si", 0.75, 0.75, 0.2571], ["Si", 0.125, 0.375, 0.2142], ["Si", 0.375, 0.125, 0.2142], ["Si", 0.125, 0.875, 0.2142], ["Si", 0.375, 0.625, 0.2142], ["Si", 0.625, 0.375, 0.2142], ["Si", 0.875, 0.125, 0.2142], ["Si", 0.625, 0.875, 0.2142], ["Si", 0.875, 0.625, 0.2142], ["Si", 0.0, 0.25, 0.1714], ["Si", 0.25, 0.0, 0.1714], ["Si", 0.0, 0.75, 0.1714], ["Si", 0.25, 0.5, 0.1714], ["Si", 0.5, 0.25, 0.1714], ["Si", 0.75, 0.0, 0.1714], ["Si", 0.5, 0.75, 0.1714], ["Si", 0.75, 0.5, 0.1714], ["Si", 0.125, 0.125, 0.1285], ["Si", 0.375, 0.375, 0.1285], ["Si", 0.125, 0.625, 0.1285], ["Si", 0.375, 0.875, 0.1285], ["Si", 0.625, 0.125, 0.1285], ["Si", 0.875, 0.375, 0.1285], ["Si", 0.625, 0.625, 0.1285], ["Si", 0.875, 0.875, 0.1285], ["Si", 0.0019, 0.999, 0.0846], ["Si", 0.2454, 0.2564, 0.0875], ["Si", 0.0008, 0.4966, 0.083], ["Si", 0.2511, 0.7471, 0.0857], ["Si", 0.5006, 0.0011, 0.0874], ["Si", 0.7554, 0.2523, 0.0827], ["Si", 0.5057, 0.5025, 0.0831], ["Si", 0.7452, 0.7485, 0.0847], ["Si", 0.1355, 0.3773, 0.038], ["Si", 0.3734, 0.1301, 0.0494], ["Si", 0.1232, 0.8643, 0.0426], ["Si", 0.3824, 0.637, 0.0401], ["Si", 0.6299, 0.3754, 0.0379], ["Si", 0.8941, 0.1363, 0.0389], ["Si", 0.6183, 0.8789, 0.0419], ["Si", 0.8674, 0.6188, 0.042], ["Si", 0.0636, 0.2185, 0.9915], ["Si", 0.2518, 0.0039, 0.0083], ["Si", 0.9759, 0.7556, 0.9999], ["Si", 0.2908, 0.4844, 0.9989], ["Si", 0.4765, 0.2596, 0.0025], ["Si", 0.7739, 0.9868, 0.0075], ["Si", 0.4561, 0.8062, 0.996], ["Si", 0.7481, 0.5061, 0.9917], ["Ga", 0.7683, 0.3724, 0.6624], ["Ga", 0.7224, 0.5638, 0.5891], ["O", 0.508, 0.176, 0.9619], ["O", 0.1588, 0.1015, 0.9837], ["O", 0.5798, 0.4987, 0.7376], ["O", 0.1729, 0.2243, 0.8525], ["Ga", 0.7391, 0.789, 0.7759], ["N", 0.4067, 0.0886, 0.712], ["O", 0.0933, 0.2609, 0.7553], ["Al", 0.3592, 0.976, 0.6692], ["O", 0.1246, 0.1176, 0.4454], ["O", 0.1051, 0.5031, 0.8903], ["O", 0.2266, 0.5866, 0.6746], ["O", 0.8525, 0.5657, 0.8833], ["O", 0.9216, 0.3148, 0.87], ["Ga", 0.4187, 0.5679, 0.5216], ["Al", 0.8005, 0.3952, 0.9034], ["Ga", 0.4628, 0.9946, 0.7616], ["O", 0.855, 0.0887, 0.7464], ["O", 0.2853, 0.9004, 0.5422], ["Ga", 0.6566, 0.0053, 0.5536], ["Ga", 0.1745, 0.8953, 0.7688], ["O", 0.7225, 0.139, 0.842], ["Ga", 0.8455, 0.922, 0.9351], ["N", 0.8807, 0.8782, 0.989], ["O", 0.7553, 0.2334, 0.9137], ["O", 0.4054, 0.5929, 0.7913], ["O", 0.8282, 0.3468, 0.7587], ["Ga", 0.0012, 0.1799, 0.6504], ["Ga", 0.9803, 0.692, 0.5836], ["Ga", 0.3573, 0.0325, 0.57], ["O", 0.7895, 0.7355, 0.4712], ["O", 0.6206, 0.6985, 0.5818], ["Al", 0.2591, 0.5494, 0.9008], ["Ga", 0.7514, 0.502, 0.7532], ["O", 0.3233, 0.3489, 0.6315], ["Al", 0.9499, 0.9101, 0.8471], ["Al", 0.832, 0.4356, 0.5035], ["O", 0.0486, 0.2704, 0.9436], ["O", 0.3083, 0.1919, 0.5645], ["O", 0.6833, 0.1636, 0.5485], ["O", 0.4963, 0.7761, 0.945], ["O", 0.4265, 0.6833, 0.7077], ["O", 0.436, 0.4863, 0.4718], ["O", 0.2771, 0.6896, 0.87], ["O", 0.6619, 0.7185, 0.6764], ["Al", 0.1034, 0.6257, 0.7126], ["N", 0.2858, 0.9486, 0.8794], ["O", 0.5642, 0.9793, 0.893], ["O", 0.9574, 0.7805, 0.5375], ["Ga", 0.3232, 0.3143, 0.5241], ["O", 0.0399, 0.5458, 0.562], ["O", 0.6197, 0.6154, 0.4389], ["O", 0.9954, 0.7175, 0.6832], ["O", 0.0661, 0.9288, 0.7277], ["Ga", 0.7936, 0.0257, 0.6366], ["Ga", 0.6177, 0.1357, 0.9221], ["O", 0.6654, 0.2765, 0.6968], ["O", 0.9214, 0.3028, 0.6832], ["Ga", 0.0792, 0.3277, 0.8913], ["O", 0.7638, 0.3342, 0.4692], ["Al", 0.1798, 0.8238, 0.8661], ["Ga", 0.0778, 0.8655, 0.6625], ["O", 0.6592, 0.599, 0.9645], ["O", 0.3448, 0.3739, 0.7309], ["N", 0.7554, 0.6252, 0.7924], ["Al", 0.9154, 0.9671, 0.7166], ["Al", 0.6603, 0.8687, 0.8659], ["N", 0.9558, 0.001, 0.6596], ["O", 0.8361, 0.1829, 0.6194], ["Al", 0.7878, 0.0596, 0.799], ["O", 0.0262, 0.5044, 0.7319], ["Al", 0.571, 0.1859, 0.8229], ["Ga", 0.3297, 0.4471, 0.6771], ["O", 0.6645, 0.4465, 0.8703], ["O", 0.7254, 0.8861, 0.5214], ["O", 0.2499, 0.8551, 0.6764], ["Ga", 0.4993, 0.3702, 0.6106], ["Al", 0.1248, 0.5547, 0.5105], ["Al", 0.4545, 0.4434, 0.768], ["O", 0.7234, 0.0282, 0.9588], ["Ga", 0.551, 0.1551, 0.6786], ["O", 0.6455, 0.1408, 0.7722], ["O", 0.5896, 0.8753, 0.7508], ["N", 0.1354, 0.6184, 0.4546], ["Al", 0.6364, 0.8764, 0.6966], ["Al", 0.7653, 0.2662, 0.5778], ["Ga", 0.2518, 0.7616, 0.5739], ["Al", 0.7252, 0.5901, 0.8487], ["O", 0.1137, 0.7759, 0.6092], ["O", 0.9441, 0.0921, 0.8226], ["Al", 0.5485, 0.8281, 0.608], ["Ga", 0.0468, 0.371, 0.564], ["O", 0.6826, 0.0333, 0.6838], ["Ga", 0.6693, 0.7184, 0.5201], ["Al", 0.8536, 0.1637, 0.8749], ["O", 0.0968, 0.8827, 0.8202], ["Al", 0.6291, 0.7042, 0.9264], ["O", 0.3838, 0.7416, 0.6118], ["O", 0.2641, 0.5495, 0.9539], ["O", 0.4496, 0.0797, 0.8122], ["O", 0.7834, 0.5264, 0.6937], ["O", 0.9485, 0.9606, 0.4699], ["Al", 0.5621, 0.5952, 0.6927], ["Ga", 0.0832, 0.173, 0.8047], ["Al", 0.2438, 0.2116, 0.6205], ["N", 0.6917, 0.4021, 0.6087], ["Ga", 0.3992, 0.8556, 0.4984], ["O", 0.4378, 0.422, 0.5547], ["Ga", 0.4082, 0.9306, 0.9208], ["O", 0.2912, 0.8166, 0.4596], ["Ga", 0.2981, 0.077, 0.8415], ["O", 0.8081, 0.838, 0.7196], ["O", 0.216, 0.0754, 0.7851], ["O", 0.4997, 0.8912, 0.6606], ["Al", 0.5157, 0.3823, 0.8651], ["O", 0.8833, 0.3441, 0.5483], ["O", 0.5188, 0.2268, 0.8761], ["O", 0.9091, 0.0099, 0.8915], ["O", 0.7487, 0.8067, 0.9086], ["O", 0.4903, 0.9844, 0.4811], ["N", 0.5915, 0.7022, 0.8651], ["O", 0.0069, 0.6803, 0.9563], ["O", 0.4984, 0.7177, 0.5113], ["O", 0.2615, 0.6329, 0.5352], ["Ga", 0.2523, 0.2004, 0.7273], ["Al", 0.8745, 0.8526, 0.4992], ["Ga", 0.4357, 0.6435, 0.8486], ["O", 0.1714, 0.3953, 0.5243], ["O", 0.5025, 0.9459, 0.5699], ["O", 0.971, 0.486, 0.4807], ["O", 0.4847, 0.5024, 0.6555], ["N", 0.3553, 0.9204, 0.9778], ["Al", 0.7492, 0.2132, 0.7381], ["O", 0.3982, 0.4895, 0.8763], ["O", 0.7025, 0.9202, 0.6064], ["O", 0.3214, 0.2446, 0.473], ["Al", 0.9877, 0.6297, 0.9049], ["O", 0.5105, 0.3483, 0.8083], ["O", 0.5235, 0.206, 0.6257], ["Al", 0.3271, 0.7147, 0.6631], ["O", 0.6322, 0.1358, 0.4441], ["O", 0.0874, 0.253, 0.6035], ["Al", 0.8326, 0.6784, 0.6751], ["O", 0.8512, 0.6461, 0.6193], ["O", 0.1697, 0.1939, 0.675], ["O", 0.0223, 0.7787, 0.8804], ["O", 0.1887, 0.7094, 0.7503], ["Al", 0.9798, 0.3574, 0.7329], ["O", 0.384, 0.3705, 0.9865], ["O", 0.7443, 0.5565, 0.53], ["O", 0.8278, 0.435, 0.9561], ["N", 0.7831, 0.8967, 0.8211], ["O", 0.3472, 0.8652, 0.7725], ["Al", 0.349, 0.7091, 0.7564], ["O", 0.2975, 0.0499, 0.625]]}, "definitions": "The barrier for holes is the channel's valence edge less the insulator's, and that for electrons is the insulator's conduction edge less the channel's. By our own rule, the glass's valence edge passes over one filled level for every 20 anions, which in oxides usually puts it 0.2 to 0.7 eV under the highest, and with nitrogen can put it further. Its conduction edge passes over up to as many empty levels that are spread over fewer than ten atoms.", "notes_on_the_results": {"why_null": "Most of this design's stacks have no gap, so charge can cross their interfaces and pin the line-up. The mean barriers are left null, as are those of each stack with no gap."}, "run_times": ["r²SCAN and HSE06 on the channel's crystal in our DFT code (8 atoms): 26 s on 16 vCPUs (Intel Xeon).", "melt, quench and vibrations of the glass with PET-MAD, 6 runs (126 atoms): 3,796 to 3,954 s each on 4 vCPUs (AMD EPYC).", "r²SCAN relaxation of the glass in our DFT code, 6 runs (126 atoms): 141 to 302 s each on 16 vCPUs (AMD EPYC).", "levels of the glass in our DFT code, once with HSE06 and twice with dielectric-dependent PBE0, 6 runs (126 atoms): 407 to 602 s each on 16 vCPUs (AMD EPYC).", "melt and quench of the insulator on the channel with PET-MAD, 10 runs (244 atoms): 1,131 to 1,887 s each on 16 vCPUs (AMD EPYC, Intel Xeon).", "r²SCAN relaxation of the stack in our DFT code, 10 runs (244 atoms): 132 to 351 s each on 16 vCPUs (AMD EPYC, Intel Xeon)."]}